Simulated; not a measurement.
{"formula": "CuTi2Te4", "space_group": "Fd-3m", "property": "magnetic moments under pressure", "method": {"name": "r²SCAN+rVV10, from cells of slightly less and more volume with the shape and atoms relaxed, at 0 K", "program": "dft", "known_error": "In our tests of r²SCAN on three strongly magnetic metals, the net moment's fall with pressure was within 12% of the measured one in two of them, but three times too small in YFe₂, and in 29 crystals whose d ln m/d ln V was 1 or more, another meta-GGA found no magnetic order in half, and typically differed by a factor of two in the rest."}, "notes": ["The values leave out spin–orbit coupling.", "The remaining notes are on the crystal's structure and ground state.", "r²SCAN+rVV10 can give a metal moments that are too large, or that the real one lacks, and can choose the wrong order."], "structure": {"origin_choice": 2, "cell": {"a": 11.306}, "sites": [["Cu", "8a", 0.125, 0.125, 0.125], ["Ti", "16d", 0.5, 0.5, 0.5], ["Te", "32e", 0.2532, 0.2532, 0.2532]], "relaxed_in": "r²SCAN+rVV10", "starting_structure": "a guess, made by putting other elements into another crystal's structure, and relaxing or resizing it with learned potentials"}, "values": {"log_moment_slope_with_log_volume": 1.72, "hydrostatic_bulk_modulus_GPa": 65.4}, "ground_state": {"method": "r²SCAN+rVV10", "program": "dft", "energy_above_hull_meV_per_atom": 41, "magnetic_order": "ferromagnetic"}, "notes_on_the_results": {"notes": ["With 2% less and more volume (steps of 0.02 in ln V), and the shape and atoms relaxed, in the same magnetic order, the pressure changes by +1.37 and −1.25 GPa, which is a bulk modulus of 65.4 GPa.", "The integral of the spin density's size, which is 0.26 μB per atom, changes by −3.64% when squeezed and by +3.23% when stretched, so d ln m/d ln V is 1.72. The net moment changes by −0.017 and +0.009 μB per formula unit."]}, "run_times": {"this_property": ["r²SCAN+rVV10 relaxation in a fixed cell, 3 runs (14 atoms, 7×7×7 k-mesh, spin-polarised): from 23 s (2 steps) to 51 s (3 steps) on 16 vCPUs (Intel Xeon), summing to 99 s."]}}